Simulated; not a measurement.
{"formula": "FeP2O7", "space_group": "P-1", "property": "altermagnetism and spin splitting", "method": {"name": "r²SCAN+U (U = 2.5 eV on Fe)", "program": "dft", "known_error": "Its classing of a given order agreed with a second analysis for all 137 antiferromagnets in our tests, so it is as sure as the calculated order and structure."}, "notes": ["These values belong to the calculated collinear order, which may well not be the real one, and another order would have others.", "In the calculated order, spins are parallel out to 3.37 Å, and opposed in all of the Fe–Fe pairs at 5.07 Å and in half at 5.16 Å. The real crystal's pattern can be another.", "The remaining notes are on the crystal's structure and ground state.", "In our tests on oxides, the gap in r²SCAN with a U missed measured ones by 0.5 eV on average, and was about as often too wide as too narrow.", "r²SCAN+U can choose the wrong magnetic order, or give one to a crystal that really has none."], "caution": "The crystal's structure or ground state is in some doubt; see the notes after the results.", "structure": {"cell": {"a": 6.33, "b": 6.556, "c": 6.862, "alpha": 91.84, "beta": 114.86, "gamma": 91.74}, "sites": [["Fe", "2i", 0.1075, 0.3496, 0.2111], ["P", "2i", 0.0875, 0.8473, 0.2866], ["P", "2i", 0.3352, 0.6185, 0.6669], ["O", "2i", 0.0561, 0.6654, 0.13], ["O", "2i", 0.1436, 0.0507, 0.2213], ["O", "2i", 0.1385, 0.1258, 0.6816], ["O", "2i", 0.2038, 0.6696, 0.7998], ["O", "2i", 0.2347, 0.4261, 0.5197], ["O", "2i", 0.3003, 0.8002, 0.5031], ["O", "2i", 0.4069, 0.3826, 0.1982]], "relaxed_in": "r²SCAN+U (U = 2.5 eV on Fe)", "starting_structure": "a calculated one from the Alexandria database"}, "values": {"is_altermagnet": false, "largest_spin_moment_within_a_sphere_μB": 4.03}, "ground_state": {"method": "r²SCAN+U", "program": "dft", "energy_above_hull_meV_per_atom": 120, "magnetic_order": "antiferromagnetic"}, "notes_on_the_results": {"notes": ["It isn't an altermagnet, since a translation takes one spin's atoms to the other's, which makes the two spins' bands the same at every k-point. None of the orders that were searched is one.", "The remaining notes are on the crystal's structure and ground state.", "Another structure of this formula, one from the Materials Project in space group P2_1/c, lies 23 meV per atom below the crystal."]}}